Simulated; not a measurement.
{"formula": "Lu2Zn17", "space_group": "R-3m", "property": "electric field gradients and quadrupole couplings", "method": {"name": "r²SCAN", "program": "dft", "known_error": "In our tests on 74 crystals, 83 quadrupole couplings of various elements lay typically 10% from the measured ones, and within 25% four times in five, though small ones can be far off."}, "notes": ["The gradients are for atoms at rest. Vzz is the tensor's principal value of largest size. A coupling is the size of eQVzz/h, for the isotope's tabulated quadrupole moment Q (Stone, IAEA, INDC(NDS)-0833, 2021). A site's number counts its element's sites in the structure's order.", "Spin–orbit coupling is left out, which can move the gradients at and beside Lu. In our tests it moved some heavy elements' by next to nothing, and Bi's in Bi₂Se₃ by over half."], "caution": "Some of these results are doubtful; see the notes after them.", "structure": {"cell": {"a": 8.789, "c": 12.913}, "sites": [["Lu", "6c", 0, 0, 0.3346], ["Zn", "6c", 0, 0, 0.0998], ["Zn", "9d", 0.5, 0, 0.5], ["Zn", "18f", 0.2987, 0, 0], ["Zn", "18h", 0.1619, 0.8381, 0.4858]], "relaxed_in": "r²SCAN", "starting_structure": "a measured one from the Crystallography Open Database"}, "values": {"sites": {"Lu": {"Vzz_1e21_V_per_m2": 0.32, "asymmetry": 0.0, "isotope": "175Lu", "quadrupole_coupling_size_MHz": 26.6, "highest_NQR_line_MHz": 5.7}, "Zn1": {"Vzz_1e21_V_per_m2": -3.1, "asymmetry": 0.0, "Vzz_axis": "along c (towards a neighbouring Zn)", "isotope": "67Zn", "quadrupole_coupling_size_MHz": 9.14, "highest_NQR_line_MHz": 2.74}, "Zn2": {"Vzz_1e21_V_per_m2": -1.03, "asymmetry": 0.07, "Vzz_axis": "at 37° to its shortest bond (to Zn)", "isotope": "67Zn", "quadrupole_coupling_size_MHz": 3.04, "highest_NQR_line_MHz": 0.911}, "Zn3": {"Vzz_1e21_V_per_m2": -3.16, "asymmetry": 0.78, "Vzz_axis": "at 46° to its shortest bond (to Zn)", "isotope": "67Zn", "quadrupole_coupling_size_MHz": 9.33, "highest_NQR_line_MHz": 2.56}, "Zn4": {"Vzz_1e21_V_per_m2": 1.43, "asymmetry": 0.56, "Vzz_axis": "at 89° to its shortest bond (to Zn)", "isotope": "67Zn", "quadrupole_coupling_size_MHz": 4.22, "highest_NQR_line_MHz": 1.2}}}, "ground_state": {"method": "r²SCAN", "program": "dft", "energy_above_hull_meV_per_atom": 0, "magnetic_order": "none"}, "notes_on_the_results": {"notes": ["At Zn2, a coarser mesh of k-points changes the gradient by 11%.", "At Zn4, a coarser mesh of k-points changes the gradient by 7%.", "At Lu, a coarser mesh of k-points may change the gradient by up to a quarter, or by 0.04 × 10²¹ V/m² where it is small."]}, "run_times": {"this_property": ["r²SCAN single point with electric field gradients, 2 runs (19 atoms): 19 s (400 k-points) and 27 s (704 k-points) on 16 vCPUs (AMD EPYC)."]}}